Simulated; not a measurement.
{"formula": "C4H4O2N2", "space_group": "P-1", "property": "vacancy", "of": {"defect": "O vacancy", "site": ["O", "2i", 0.2955, 0.5648, 0.8187], "charge": 0}, "method": {"name": "r²SCAN+rVV10 supercell, relaxed in a fixed cell", "program": "dft", "known_error": "In 25 pure metals the vacancy's energy was 0.3 eV from the measured one on average and up to 1.1 eV off, and O's in twelve oxides 0.8 eV and up to 1.9; no alloy or metallic compound was checked, and of magnetic compounds only two oxides, whose O vacancies were 0.3 and 0.9 eV too high."}, "notes": ["It is in a supercell of 96 atoms that repeats every 9.7 Å.", "In the compound the chemical potential of O is at most its element's, and wherever it is lower, the vacancy costs less by as much.", "Only the neutral defect was calculated, though in a crystal with a gap a charged one may cost less.", "An element's sites are numbered in the order in which the structure lists them.", "The remaining notes are on the crystal's structure and ground state.", "In a crystal of molecules, the gap in r²SCAN+rVV10 was typically 35 to 45% narrower than by G₀W₀ in our tests."], "values": {"formation_energy_with_its_atom_put_in_its_element_eV": 2.58, "the_same_with_no_atom_moved_eV": 5.63, "element_as": "O₂ molecules", "change_of_net_moment_muB": 0.0}, "structure": {"cell": {"a": 5.61, "b": 5.75, "c": 7.016, "alpha": 82.26, "beta": 81.29, "gamma": 73.69}, "sites": [["C", "2i", 0.1032, 0.1553, 0.1499], ["C", "2i", 0.1396, 0.7495, 0.3068], ["C", "2i", 0.1552, 0.7885, 0.7764], ["C", "2i", 0.248, 0.9272, 0.1906], ["H", "2i", 0.1768, 0.2969, 0.0644], ["H", "2i", 0.1892, 0.2909, 0.5417], ["H", "2i", 0.4463, 0.8739, 0.1421], ["H", "2i", 0.4714, 0.5399, 0.7458], ["O", "2i", 0.2583, 0.5324, 0.354], ["O", "2i", 0.2955, 0.5648, 0.8187], ["N", "2i", 0.1075, 0.171, 0.6317], ["N", "2i", 0.2588, 0.9468, 0.6689]], "relaxed_in": "r²SCAN+rVV10", "starting_structure": "a measured one from the Crystallography Open Database"}, "ground_state": {"method": "r²SCAN+rVV10", "program": "dft", "energy_above_hull_meV_per_atom": 251, "magnetic_order": "none"}, "notes_on_the_results": {"notes": ["Of the sites that DFT relaxed, the cheapest is O2.", "Relaxing moves the nearest atom, H, by 0.69 Å inwards. The distances that shorten by 0.4 Å or more, to under 3.6 Å, are 1 C–H from 1.94 to 1.08 Å, 1 C–H from 3.23 to 2.21 Å, 1 H–N from 3.68 to 3.20 Å, 1 C–H from 4.33 to 3.40 Å and 1 H–H from 3.58 to 2.56 Å.", "The crystal's gap in r²SCAN+rVV10 is 2.50 eV, and the vacancy leaves no level deep in it, and no free electrons or holes. Its filled levels lie in the valence band or near it, so any electrons that it frees lie that low, which doesn't rule out a deep donor.", "A learned potential (PET-OMat) gave DFT its first guess, and found no other low minimum by pushing the atoms around this vacancy. From the undistorted crystal, DFT reached the same energy. A further site was relaxed only with that potential, which puts O1 higher, though it can misrank them.", "The remaining notes are on the crystal's structure and ground state.", "Its volume ends 7% smaller than in the measured structure from which it began. The calculation leaves out thermal and zero-point expansion.", "Another structure of this formula, a measured one (COD 2233232) in space group Pna2_1, made of separate C₄H₄O₂N₂ molecules whose atoms are bonded differently, lies 103 meV per atom below the crystal."]}, "run_times": {"this_property": ["The learned potential PET-OMat, relaxations of a supercell with a vacancy (95 atoms, 2 defect positions): 3.2 min on 16 vCPUs (AMD EPYC).", "r²SCAN+rVV10 relaxation in a fixed cell, 3 runs (8 k-points): from 25 s (96 atoms, 6 steps) to 34 s (95 atoms, 7 steps) on 16 vCPUs, summing to 89 s.", "r²SCAN+rVV10 single point, 7 runs: from 8 s (24 atoms, 108 k-points) to 43 s (95 atoms, 8 k-points) on 16 vCPUs, summing to 2.4 min.", "r²SCAN+rVV10 single point (24 atoms, 32 k-points): 5 s on 4 vCPUs (AMD EPYC).", "Together these used 1.9 vCPU-hours.", "Its runs, timed or not, include those on the perfect crystal, but not any shared ones behind its element's energy."]}}